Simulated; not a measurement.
{"formula": "LiEu2Ge3", "space_group": "Pnnm", "property": "Mössbauer parameters", "of": {"nucleus": "151Eu"}, "method": {"name": "r²SCAN", "program": "dft", "known_error": "In our tests its isomer shifts missed 26 measured ones by 1.3 mm/s on average, of a range of 14."}, "notes": ["The parameters are for atoms at rest. Velocities are for the γ ray of 21.54 keV. The coupling is eQVzz, for the ground level's tabulated quadrupole moment Q of +903 mb (Stone, IAEA, INDC(NDS)-0833, 2021). A site's number counts its element's sites in the structure's order.", "The isomer shift is against EuF₃, from the density at the nucleus by a straight line that is fitted to the measured shifts of 26 sites. It spreads the shifts of Eu(II) about half as widely again as they are measured. For Eu(III) it has held only in oxides and a fluoride. Beside Cl and Br, r²SCAN left that ion partly divalent, and its shift 4 mm/s too low. We haven't compared this nucleus's calculated couplings with measured ones.", "Spin–orbit coupling is left out, which can move the gradients at and beside Eu. In our tests it moved some heavy elements' by next to nothing, and Bi's in Bi₂Se₃ by over half.", "The gradients are those of the magnetic state, whose order, uneven filling of the orbitals or slight distortion can give a site a gradient or an asymmetry that the structure's symmetry forbids.", "In a metal, Eu that is really trivalent or of intermediate valence can come out too nearly divalent, with a shift that is several mm/s too low.", "The remaining notes are on the crystal's structure and ground state.", "r²SCAN puts Eu's filled 4f levels too high, which narrows the gap of a compound of divalent Eu or closes it, and its volume can be 5% too small.", "r²SCAN can choose the wrong magnetic order in a metal."], "caution": "The crystal's structure or ground state is in some doubt; see the notes after the results.", "values": {"sites": {"Eu1": {"isomer_shift_mm_per_s": -10.2, "quadrupole_coupling_mm_per_s": -8.1, "Vzz_1e21_V_per_m2": -6.44, "asymmetry": 0.41, "Vzz_axis": "at 45° to its shortest bond (to Ge)"}, "Eu2": {"isomer_shift_mm_per_s": -7.8, "quadrupole_coupling_mm_per_s": -3.37, "Vzz_1e21_V_per_m2": -2.68, "asymmetry": 0.25, "Vzz_axis": "at 50° to its shortest bond (to Ge)"}}, "mean_isomer_shift_mm_per_s": -9.0}, "structure": {"cell": {"a": 10.889, "b": 11.54, "c": 4.478}, "sites": [["Li", "4g", 0.1396, 0.2168, 0], ["Eu", "4g", 0.1779, 0.9302, 0], ["Eu", "4g", 0.4487, 0.1487, 0], ["Ge", "4g", 0.1109, 0.4566, 0], ["Ge", "4g", 0.2454, 0.6407, 0], ["Ge", "4g", 0.4713, 0.6028, 0]], "relaxed_in": "r²SCAN", "starting_structure": "a measured one from the Crystallography Open Database"}, "ground_state": {"method": "r²SCAN", "program": "dft", "energy_above_hull_meV_per_atom": 4, "magnetic_order": "antiferromagnetic", "kind_of_order_is_decided_in_this_method": false}, "notes_on_the_results": {"notes": ["No hyperfine field is given, since in our tests at Eu and Gd its contact part was 3 to 8 times the whole measured field.", "The remaining notes are on the crystal's structure and ground state.", "The magnetic order is undecided, since the lowest states are too close to rank with confidence."]}, "run_times": {"this_property": ["r²SCAN single point with electric field gradients, 2 runs (24 atoms, spin-polarised): 4.2 min (192 k-points) and 6.6 min (350 k-points) on 16 vCPUs (AMD EPYC)."]}}